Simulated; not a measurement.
{"formula": "Cs2Bi2ZnS5", "space_group": "Pnma", "property": "relaxed structure and formation energy", "method": {"name": "r²SCAN+rVV10", "program": "dft"}, "notes": ["A learned potential took the relaxation's first steps, and DFT finished it. No distortion of lower symmetry was looked for, except any that an order of spins or orbitals brings, so the crystal may be unstable against one.", "The values with spin–orbit coupling rest on a further run, with no atom moved. All the others leave it out. In our tests on four compounds of Pb, formation energies lay 0.12 eV per atom below measured enthalpies on average without the coupling, and 0.03 below with it.", "The hull is built from a list of measured and predicted phases of these elements, in the same method. Most of those were relaxed by a learned potential and then loosely by DFT, which in a few left the potential's cell as it was.", "Without spin–orbit coupling, which lowers free atoms of Tl, Pb, Bi and Po, the cohesive energy is too high.", "A label such as Cs1 counts that element's sites, in the structure's order.", "Our list of phases has no other structure of this formula, so none was compared.", "Without spin–orbit coupling, the gap in r²SCAN+rVV10 of a compound of Pb, Bi or Po can be far wider than the real one, as it is in PbTe and Bi₂Te₃.", "With spin–orbit coupling a gap in r²SCAN+rVV10 is usually too narrow, so it needn't be nearer the real one than the gap without."], "caution": "Some of these results are doubtful; see the notes after them.", "values": {"formation_energy_eV_per_atom": -0.956, "energy_above_hull_meV_per_atom": 0, "cohesive_energy_eV_per_atom": 3.33, "band_gap_eV": 2.0, "gap_is_direct": false, "least_direct_gap_eV": 2.07, "density_g_per_cm3": 5.14, "volume_Å3_per_atom": 29.36, "magnetic_order": "none", "formation_energy_with_spin_orbit_eV_per_atom": -0.887, "band_gap_with_spin_orbit_eV": 1.39, "least_direct_gap_with_spin_orbit_eV": 1.45, "dimensions_of_bonding": 3, "is_polar": false, "nearest_neighbours_Å": {"Zn–S": 2.33, "Bi–S": 2.64, "Cs–S": 3.42}, "neighbours": {"Cs1": "7 S at 3.45 to 3.53 Å", "Cs2": "6 S at 3.42 to 3.60 Å", "Bi1": "6 S at 2.64 to 3.17 Å [BiS₆ octahedron, uneven bonds, angles 80 to 99°]", "Bi2": "6 S at 2.75 to 2.92 Å [BiS₆ octahedron, angles 84 to 96°]", "Zn": "4 S (1 at 2.33, 1 at 2.36 and 2 at 2.41 Å) [ZnS₄ tetrahedron, angles 106 to 116°]", "S1 and S2": "1 Zn at 2.33 to 2.36 Å, 2 Bi at 2.79 to 2.81 Å and 3 Cs at 3.42 to 3.53 Å", "S3": "2 Zn at 2.41 Å (116° apart), 2 Bi at 2.92 and 3.17 Å and 2 Cs at 3.51 Å", "S4": "3 Bi (1 at 2.64 and 2 at 2.84 Å) and 2 Cs at 3.47 Å", "S5": "3 Bi (1 at 2.75 and 2 at 2.89 Å) and 3 Cs (2 at 3.57 and 1 at 3.60 Å)"}, "shortest_distances_of_other_pairs_Å": {"Bi–Zn": 3.52, "Cs–Zn": 3.93, "Bi–Bi": 3.94}, "lowest_mixture_of_other_formulas": [{"formula": "CsBiS2", "space_group": "R-3m", "share_of_atoms": 0.8, "formation_energy_eV_per_atom": -0.935, "structure_is_by_analogy": true}, {"formula": "ZnS", "space_group": "F-43m", "share_of_atoms": 0.2, "formation_energy_eV_per_atom": -0.973, "structure_is_from": "the Materials Project"}], "energy_above_that_mixture_meV_per_atom": -13}, "structure": {"cell": {"a": 15.819, "b": 4.09, "c": 18.151}, "sites": [["Cs", "4c", 0.0059, 0.25, 0.122], ["Cs", "4c", 0.4601, 0.25, 0.8807], ["Bi", "4c", 0.2512, 0.25, 0.5171], ["Bi", "4c", 0.2921, 0.25, 0.1987], ["Zn", "4c", 0.2045, 0.25, 0.8562], ["S", "4c", 0.107, 0.25, 0.7576], ["S", "4c", 0.1401, 0.25, 0.9719], ["S", "4c", 0.2155, 0.25, 0.3451], ["S", "4c", 0.3194, 0.25, 0.6496], ["S", "4c", 0.3672, 0.25, 0.0619]], "relaxed_in": "r²SCAN+rVV10", "before_relaxation": {"source": "a calculated one from the Materials Project", "space_group": "Pnma", "cell": {"a": 15.966, "b": 4.117, "c": 18.292}, "sites": [["Cs", "4c", 0.0057, 0.25, 0.1217], ["Cs", "4c", 0.461, 0.25, 0.8808], ["Bi", "4c", 0.2505, 0.25, 0.5168], ["Bi", "4c", 0.2915, 0.25, 0.1984], ["Zn", "4c", 0.2056, 0.25, 0.8557], ["S", "4c", 0.1091, 0.25, 0.7576], ["S", "4c", 0.1424, 0.25, 0.9713], ["S", "4c", 0.2156, 0.25, 0.3446], ["S", "4c", 0.3182, 0.25, 0.6483], ["S", "4c", 0.3662, 0.25, 0.0626]]}}, "notes_on_the_results": {"notes": ["Through its 6 S, each Bi shares edges with 4 Bi and 2 Zn, and a corner with 1 Bi (Bi–S–Bi 145°). Through its 4 S, Zn shares edges with 4 Bi, and corners with 2 Zn (Zn–S–Zn 116°). That count leaves out Cs.", "The formation energy is relative to bcc Cs, rhombohedral Bi, hcp Zn and orthorhombic S₈.", "The relaxed crystal is itself among the listed phases, one from the Materials Project, and the Materials Project or the COD lists a sample in its space group.", "No moments survive from a start with parallel spins.", "The band gap is indirect, from a point near k = (0, 0.2, 0) to the zone-boundary point k = (0.5, 0, 0). The least direct gap lies at Γ. Here k is in the reciprocal axes of the conventional cell.", "Its band edges weren't searched for again with spin–orbit coupling, so its gap with that may be too wide."], "on_the_method": {"known_error": "On compounds with a large volume per atom in our tests, it missed measured formation enthalpies by 0.06 eV per atom and volumes by 1.7% on average. Its competing phases and elements may have used any of our builds. Put on one zero, their energies agreed within 0.13 meV per atom in nine of ten, but about one magnetic run in fifty ended in another state."}}, "run_times": {"relaxation_and_ground_state": ["The learned potential PET-MAD, first guess at the structure, which DFT may not use (40 atoms): 12 s on 4 vCPUs (Intel Xeon).", "r²SCAN+rVV10 single point, 2 runs (40 atoms): 16 s (8 k-points, spin-polarised) and 25 s (32 k-points) on 16 vCPUs (AMD EPYC).", "r²SCAN+rVV10 single point (40 atoms, 6 k-points): 21 s on 4 vCPUs (AMD EPYC).", "r²SCAN+rVV10 relaxation (40 atoms, 8 k-points, 7 steps): 21 s on 16 vCPUs (AMD EPYC).", "r²SCAN+rVV10 single point with band energies, 2 runs (40 atoms, 8 k-points): 30 s (bands at 37 k-points) and 32 s (bands at 30 k-points) on 16 vCPUs (AMD EPYC).", "r²SCAN+rVV10+SOC single point with band energies, 2 runs (40 atoms, 6 k-points, bands at 15 k-points): 58 to 61 s each on 16 vCPUs (AMD EPYC).", "Together these used 67 vCPU-minutes."]}}